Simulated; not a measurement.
{"formula": "PtCu6Ag", "space_group": "P4/mmm", "property": "optical response and colour of a metal", "method": {"name": "r²SCAN", "program": "dft", "known_error": "In our tests on 21 metals, its reflectance near 633 nm missed the measured one by 4 percentage points in the median, but by 19 to 28 in copper, TiN and AuAl₂, and in an earlier test by 38 in VN."}, "notes": ["The spectrum is that of independent particles, without local fields or spin–orbit coupling. The free electrons' damping isn't calculated, but taken as 0.1 eV. The transitions between bands are smeared by 0.1 eV, and their lifetimes, which would smooth peaks and dips, are left out.", "A reflectance is a flat surface's at normal incidence, and the colour is that of its mirror reflection in daylight. They and ε are means over polarisations. The film is free-standing and has that mean ε, and the sunlight is AM1.5G. The sphere is far smaller than the wavelength, and a value for a range is a mean over photon energy.", "r²SCAN puts the filled d bands of Cu too high, so any transitions from them begin too low, in a true metal by some tenths of an eV.", "The lowest plasmon is taken as the first energy at which ε₁ rises through zero with an ε₂ under 2, or under 5 if that zero is sharp."], "structure": {"cell": {"a": 3.716, "c": 7.361}, "sites": [["Pt", "1a", 0, 0, 0], ["Cu", "1c", 0.5, 0.5, 0], ["Cu", "1d", 0.5, 0.5, 0.5], ["Cu", "4i", 0, 0.5, 0.2459], ["Ag", "1b", 0, 0, 0.5]], "relaxed_in": "r²SCAN", "starting_structure": "a calculated one from the Alexandria database"}, "values": {"unscreened_plasma_energy_of_free_electrons_eV": 6.24, "polarisation_of_plasmon_and_onset": "none, as they are those of the mean ε", "lowest_plasmon_eV": null, "interband_onset_eV": null, "reflectance_percent": {"450 nm": 57, "550 nm": 65, "633 nm": 70, "650 nm": 71}, "permittivity_at_633_nm": {"ε1": -13, "ε2": 14}, "interband_ε2": {"0.5 eV": 70, "0.75 eV": 81, "1 eV": 41, "1.25 eV": 24, "1.5 eV": 18, "2 eV": 13, "3 eV": 8.8, "5 eV": 5.4}, "plasmonic_quality_−ε1/ε2_at_633_nm": 0.93, "colour_CIELAB": {"L*": 85, "a*": 1, "b*": 8, "C*": 8}, "sunlight_absorbed_by_an_opaque_piece_percent": 27, "daylight_through_a_10_nm_film_percent": 32, "width_of_hyperbolic_range_eV": 0.0, "absorption_of_a_small_sphere_in_water_um2_per_um3": {"400 to 700 nm": 22, "700 to 1350 nm": 3.3}, "mean_interband_ε2_from_800_to_2500_nm": 44}, "ground_state": {"method": "r²SCAN", "program": "dft", "energy_above_hull_meV_per_atom": 45, "magnetic_order": "none"}, "notes_on_the_results": {"notes": ["The free electrons' plasma energy is 6.24 eV (6.2 across c and 6.3 along c). The mean ε₁ first rises through zero at 8.75 eV, but with an ε₂ of 2.5 that is too damped to count as a plasmon. With such a loss a zero counts only if its width is under a fifth of its energy, and this one's width is 7.57 eV. The mean ε has no plasmon up to 24 eV.", "The mean ε₂ of the transitions between bands is already over 1 at 0.3 eV, the lowest energy that is looked at, so no onset is given.", "The absorption of a small sphere of it in water has no strong, clear peak between 0.5 and 5 eV, but rises to 81 μm² per μm³ by 5 eV. The sphere's plasmon needs ε₁ near −3.5 and a small ε₂."]}, "run_times": {"this_property": ["r²SCAN single point with independent-particle optics (8 atoms, 576 k-points, 116 bands, k·p interpolation between the k-points): 63 s on 4 vCPUs (AMD EPYC)."]}}